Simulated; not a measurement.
{"formula": "Cs3As", "space_group": "P6_3cm", "property": "relaxed structure and ground state", "method": {"name": "r²SCAN+D3", "program": "dft", "in_general": "The crystal is relaxed with density functional theory in a plane-wave PAW code, using r²SCAN+D3, with spin. That is r²SCAN, a meta-GGA functional, with the D3(BJ) correction for dispersion forces. DFT starts from a learned potential's guess (PET-MAD or PET-OMat) where that lies near the starting structure, and from the starting structure too where the guess goes far. A few collinear magnetic orders are tried wherever a moment survives, and the relaxation keeps the starting symmetry unless such an order lowers it. All this is at 0 K, for perfectly ordered crystals, without zero-point energy, spin–orbit coupling or a Hubbard U. D3 adds an attraction between pairs of atoms, whose strength goes by their elements and their numbers of neighbours. It is used with Becke–Johnson damping and without its three-body term. D4 has one, but its pair terms differ too, since they depend on charges and have other fitted numbers. In the binding between layers, chains or molecules, that difference outweighed the triples in about half of 38 crystals that we compared. For some elements the pairs' strength can change abruptly with the number of neighbours, which put steps of up to 75 meV per atom in the energies of their measured crystals as we scaled the cells. Such steps turned up with Cr, Mn, Fe, Co, Ni, Ge, Mo, Tc, Ru, Pd, In, Sn, W, Re, Tl and Pb, though seldom with some of them."}, "values": {"volume_Å3_per_atom": 46.18, "density_g_per_cm3": 4.26, "formation_energy_eV_per_atom": -0.444, "band_gap_eV": 0.4, "least_direct_gap_eV": 0.42, "magnetic_order": "none"}, "structure": {"cell": {"a": 10.717, "c": 11.143}, "sites": [["Cs", "2a", 0, 0, 0], ["Cs", "4b", "1/3", "2/3", 0.1476], ["Cs", "6c", 0.29, 0, 0.2523], ["Cs", "6c", 0.3707, 0, 0.9221], ["As", "6c", 0.3272, 0, 0.586]], "relaxed_in": "r²SCAN+D3", "starting_structure": "a measured one from the Crystallography Open Database", "before_relaxation": {"space_group": "P6_3cm", "cell": {"a": 10.783, "c": 11.147}, "sites": [["Cs", "2a", 0, 0, 0], ["Cs", "4b", "1/3", "2/3", 0.1258], ["Cs", "6c", 0.2957, 0, 0.2427], ["Cs", "6c", 0.3669, 0, 0.9112], ["As", "6c", 0.3284, 0, 0.5773]]}}, "measured": ["Measured at an unlisted temperature: a = 10.783 Å and c = 11.147 Å (Hirt and Deiseroth, Zeitschrift für Kristallographie - New Crystal Structures 218, 6, 2003; COD 8100296). The relaxed volume is 1.3% smaller. In the measured cell, the relaxed fractional coordinates put every atom within 0.13 Å of its measured place."], "notes_on_the_results": {"notes": ["Relaxed Cs₃As: space group P6_3cm, 24 atoms in the primitive cell, 46.18 Å³ per atom, 4.26 g/cm³", "Neighbours: Cs1 has 3 As at 3.63 Å [CsAs₃, with angles of 113°]. Cs2 has 3 As at 3.67 Å [CsAs₃, with angles of 117°]. Cs3 has 3 As (1 at 3.74 and 2 at 3.81 Å) and 1 Cs at 3.78 Å [CsAs₃, with angles of 106 and 121°; 1 more As at 4.50 Å]. Cs4 has 4 As (1 at 3.72, 1 at 3.77 and 2 at 4.18 Å) and 7 Cs at 3.78 to 4.22 Å [CsAs₄ tetrahedron, uneven bonds, angles 93 to 127°]. As has 10 Cs at 3.63 to 4.18 Å.", "Formation energy: −0.444 eV per atom, from bcc Cs (space group Im-3m) and grey As (space group R-3m).", "Magnetism: no moments survive from a start with parallel spins.", "Band gap (r²SCAN+D3): 0.40 eV, indirect, from a point near k = (0.25, 0, 0) to Γ. At their nearest, the two edges' k-points lie 0.17 Å⁻¹ apart. The least direct gap is 0.42 eV, at Γ. Here k is in the reciprocal axes of the conventional cell."]}, "run_times": {"this_calculation": ["r²SCAN+D3 single point, 2 runs (24 atoms): 79 s (3×3×3 k-mesh, light settings) and 3.7 min (18 k-points, spin-polarised) on 4 vCPUs (Intel Xeon).", "r²SCAN+D3 single point (24 atoms, 3×3×3 k-mesh, spin-polarised, light settings): 12 s on 16 vCPUs (AMD EPYC).", "r²SCAN+D3 relaxation, 2 runs (24 atoms): 21 s (3×3×3 k-mesh, 6 steps) and 54 s (4×4×4 k-mesh, 2 steps) on 16 vCPUs (AMD EPYC).", "r²SCAN+D3 single point with band energies, 2 runs (24 atoms, 3×3×3 k-mesh): 20 s (bands at 19 k-points) and 96 s (bands at 40 k-points) on 16 vCPUs.", "s-dftd3, D3 dispersion energies at several volumes (24 atoms): 1 s on 4 vCPUs (AMD EPYC).", "Together these used 74 vCPU-minutes."]}}